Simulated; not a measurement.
{"formula": "Ba4PdIn3", "space_group": "Pmm2", "property": "Bader charges", "method": {"name": "r²SCAN, with Bader's analysis of the density", "program": "our DFT code", "known_error": "In our tests on over 100 crystals, our DFT code's and VASP's mean charges of an element differed by 0.01 e in the median, and by about 0.3 e at most, in perchlorates, where our DFT code's match a calculation with all the electrons."}, "notes": ["Sites are numbered by element in the order of the structure's list, and are given only where an element's atoms differ by 0.05 e or more.", "A Bader charge is not an oxidation state: in a salt it's usually smaller, and in an alloy it also counts how the atoms share the space.", "Our own script averages the atoms' charges, and gives any maximum of the density on a bond between two like atoms of a non-metal or metalloid to those atoms.", "Electrons between the atoms, as in an electride, count as an atom's unless the density has a maximum there."], "caution": "The crystal's structure or ground state is in some doubt; see the notes after the results.", "values": {"mean_charges_e": {"Ba": 1.13, "Pd": -1.34, "In": -1.06}, "charges_of_unlike_sites_e": {"In1": -0.88, "In2": -1.13, "In3": -1.17}, "mean_basin_volumes_Å3": {"Ba": 34.6, "Pd": 39.1, "In": 45.1}}, "structure": {"cell": {"a": 5.182, "b": 4.874, "c": 12.389}, "sites": [["Ba", "1a", 0, 0, 0], ["Ba", "1b", 0, 0.5, 0.3007], ["Ba", "1c", 0.5, 0, 0.5283], ["Ba", "1d", 0.5, 0.5, 0.7991], ["Pd", "1a", 0, 0, 0.7135], ["In", "1b", 0, 0.5, 0.6098], ["In", "1c", 0.5, 0, 0.2209], ["In", "1d", 0.5, 0.5, 0.0884]], "relaxed_in": "r²SCAN", "starting_structure": "a calculated one from the Alexandria database"}, "ground_state": {"method": "r²SCAN", "program": "our DFT code", "energy_above_hull_meV_per_atom": 50, "magnetic_order": "ferromagnetic", "kind_of_order_is_decided_in_this_method": false}, "notes_on_the_results": {"notes": ["The remaining notes are on the crystal's structure and ground state.", "The magnetic order is undecided, since no order with opposed spins was tried. DFT often gives a metal weak moments that the real one lacks, so this one's may not be real."]}, "run_times": {"this_property": ["Our DFT code, r²SCAN single point with Bader charges (8 atoms, 288 k-points, spin-polarised): 88 s on 16 vCPUs (AMD EPYC)."]}}